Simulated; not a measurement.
{"formula": "LiH2F3", "space_group": "Pnma", "property": "relaxed structure and formation energy", "method": {"name": "r²SCAN+rVV10", "program": "dft", "known_error": "On layered crystals in our tests, it missed measured formation enthalpies by 0.08 eV per atom and volumes by 1.9% on average; but in 131 F-rich crystals, r²SCAN+rVV10, mostly without a U, made every volume smaller than the measured one, by 6% on average. Its competing phases and elements may have used any of our builds. Put on one zero, their energies agreed within 0.13 meV per atom in nine of ten, but about one magnetic run in fifty ended in another state."}, "notes": ["A learned potential took the relaxation's first steps, and DFT finished it. No distortion of lower symmetry was looked for, except any that an order of spins or orbitals brings, so the crystal may be unstable against one.", "The hull is built from a list of measured and predicted phases of these elements, in the same method. Most of those were relaxed by a learned potential and then loosely by DFT, which in a few left the potential's cell as it was.", "The formation energy leaves out zero-point energy, which matters with so much hydrogen.", "A label such as H1 counts that element's sites, in the structure's order.", "The formation energy is relative to bcc Li, H₂ molecules and F₂ molecules.", "Our list of phases has no other structure of this formula, so none was compared.", "The gap of a halide in r²SCAN+rVV10 is typically 25 to 35% too narrow, by our tests."], "values": {"formation_energy_eV_per_atom": -2.227, "energy_above_hull_meV_per_atom": 0, "cohesive_energy_eV_per_atom": 3.72, "band_gap_eV": 9.01, "gap_is_direct": true, "least_direct_gap_eV": 9.01, "density_g_per_cm3": 2.3, "volume_Å3_per_atom": 7.95, "magnetic_order": "none", "dimensions_of_bonding": 2, "is_polar": false, "nearest_neighbours_Å": {"H–F": 1.0, "Li–F": 1.98}, "neighbours": {"Li": "6 F at 1.98 to 2.05 Å [LiF₆ octahedron, angles 85 to 96°]", "H1": "1 F at 1.00 Å, facing 1 F at 1.36 Å (F–H···F 175°)", "H2": "1 F at 1.01 Å, facing 1 F at 1.34 Å (F–H···F 180°)", "F1": "2 H at 1.34 and 1.36 Å (bonded to other atoms) and 2 Li at 1.98 Å (Li–F–Li 96°)", "F2": "1 H at 1.01 Å and 2 Li at 2.00 and 2.05 Å (Li–F–Li 127°)", "F3": "1 H at 1.00 Å and 2 Li at 2.02 Å (Li–F–Li 94°)"}, "shortest_distances_of_other_pairs_Å": {"Li–Li": 2.96}, "lowest_mixture_of_other_formulas": [{"formula": "LiHF2", "space_group": "R-3m", "share_of_atoms": 0.667, "formation_energy_eV_per_atom": -2.488, "structure_is_from": "the Materials Project"}, {"formula": "HF", "space_group": "Cmc2_1", "share_of_atoms": 0.333, "formation_energy_eV_per_atom": -1.678, "structure_is_from": "our own calculations"}], "energy_above_that_mixture_meV_per_atom": -9}, "structure": {"cell": {"a": 7.19, "b": 2.957, "c": 8.978}, "sites": [["Li", "4c", 0.1288, 0.25, 0.2304], ["H", "4c", 0.0925, 0.25, 0.6137], ["H", "4c", 0.3325, 0.25, 0.459], ["F", "4c", 0.2807, 0.25, 0.6019], ["F", "4c", 0.3704, 0.25, 0.3509], ["F", "4c", 0.4549, 0.25, 0.8685]], "relaxed_in": "r²SCAN+rVV10", "before_relaxation": {"source": "a guess, made by putting other elements into another crystal's structure, and relaxing or resizing it with learned potentials", "space_group": "Pnma", "cell": {"a": 7.284, "b": 3.031, "c": 9.155}, "sites": [["Li", "4c", 0.1166, 0.25, 0.2262], ["H", "4c", 0.1028, 0.25, 0.6176], ["H", "4c", 0.3271, 0.25, 0.4565], ["F", "4c", 0.2921, 0.25, 0.6003], ["F", "4c", 0.3556, 0.25, 0.3488], ["F", "4c", 0.4686, 0.25, 0.8627]]}}, "notes_on_the_results": {"notes": ["Through its 6 F, Li shares edges with 2 Li, and corners with 2 Li (Li–F–Li 127°).", "The strongest bonds, judged by their lengths, form layers, and the shortest contact between those is H–F at 1.34 Å. Between atoms other than H it is F–F at 2.34 Å.", "No moments survive from a start with parallel spins.", "The band gap is direct, at Γ."]}, "run_times": {"relaxation_and_ground_state": ["The learned potential PET-MAD, first guess at the structure, which DFT may not use (24 atoms): 15 s on 4 vCPUs (Intel Xeon).", "r²SCAN+rVV10 single point (24 atoms, 60 k-points, spin-polarised): 11 s on 4 vCPUs (AMD EPYC).", "r²SCAN+rVV10 relaxation, 2 runs (24 atoms): 6 s (216 k-points, 2 steps) and 10 s (60 k-points, 8 steps) on 16 vCPUs (AMD EPYC).", "r²SCAN+rVV10 single point with band energies (24 atoms, 60 k-points, bands at 84 k-points): 6 s on 16 vCPUs (AMD EPYC).", "r²SCAN+rVV10 single point with band energies (24 atoms, 60 k-points, bands at 12 k-points): 9 s on 4 vCPUs (Intel Xeon).", "Together these used 8.2 vCPU-minutes."]}}